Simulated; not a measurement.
{"property": "nucleation of a metal on a surface: a small cluster, flat against heaped", "metal": "Rh", "atoms": 2, "substrate": "bare monoclinic WO₃(001)", "series": ["Rh clusters on bare monoclinic WO₃(001), by the number of atoms", "Clusters of 2 atoms on bare monoclinic WO₃(001), by the metal", "Clusters of 2 Rh atoms, by the substrate"], "slab": "The slab was cut from the bulk crystal, with 4 layers of octahedra, of which the lowest 2 are held. Half of the outer W keep their upright O. Its back is bare and relaxed. Its cell has 128 atoms. The crystal's relaxed lattice is up to 2.5% from the measured one (Acta Cryst. B 25, 1420), and the slab's W planes lie 3 to 4% further apart than in that relaxed crystal. A metal can give electrons to this oxide's low empty band. Its energies would then depend more on the cell, the k-mesh and any self-trapping, which weren't tested here.", "method": "Plane-wave PAW DFT, with a dipole correction, a 2×2 k-mesh and 0.03 eV of Gaussian smearing, from which the energies are extrapolated to none. r²SCAN+rVV10 (cutoff 570 eV) chose the structures. PBEsol (510 eV) and rev-vdW-DF2 (510 eV) relaxed those again wherever they give a value, with no wider search. All are on r²SCAN+rVV10's lattice. HSE06+D3(BJ) (510 eV) gives single points on r²SCAN+rVV10's structures. In the DFT code each final energy had a search for lower electronic states with collinear spins, which doesn't try every magnetic order. There is no spin–orbit, zero-point or thermal term, and no vibrations were calculated. The free atom is in each method's lowest state, which needn't be the real atom's.", "search": "The learned potentials PET-MAD-S v1.6.0 and PET-OMat-S v1.0.0 (with D3) and a third one relaxed 406 random, grown and altered starts, some of them as deep as the lone adatom, and any that split or came within 4.3 Å of its periodic image was dropped. r²SCAN+rVV10 at 450 eV on a 1×1 k-mesh shifted off Γ began to relax 21 of their low structures, and went on with 10, of which 4 had the full settings. A potential also chose some of the relaxations' steps, but every structure here ends on DFT's own forces (at most 0.06 eV/Å, or 0.08 in the other relaxed methods).", "definitions": "A cluster is heaped if an atom sits on top of others, or stands over 1.2 Å above one and clearly further from the slab, so an upright one counts. Any other is called flat, and can be tilted, puckered or even three-dimensional. Either may be a saddle. One under which a bond of the slab has parted counts apart, as reacted. Reactions, alloying and defects weren't searched for. But for their difference, the energies are of the lower of flat and heaped, and a positive binding is a gain.", "known_errors": "This method missed our own marks against measurements. In r²SCAN+rVV10, dimers' binding on metals had a median error of 47% (0.09 eV; always guessing the measured median gives 34%), too strong in 6 of 14, with the right sign in 10 of 11 changes over 0.1 eV. Lone atoms' binding, nearly all on metals, had a median error of 26% (0.53 eV; always guessing the measured median gives 15%), too strong in 21 of 26, with the right sign in 48 of 62 changes over 0.1 eV. Whether the flat cluster of six is the lower gave the observed wetting in 50 of 59 pairs, and wrongly said 'wets' in 9 and 'does not wet' in 0, while guessing that metals alone are wetted gets 50. No nitride, silica or passivated face was among these. A search of twice the effort from another seed, on 25 random pairs of this sort, ended over 0.1 eV lower for 8 of 129 structures and as much higher for 1 (by at most 1.2 eV, or 11% of that one's binding against free atoms). It found 6 forms that the first hadn't, and missed 3. With a denser mesh (and a metal one layer thicker) or a wider sheet, the binding per atom of 12 clusters of four against free atoms moved by at most 0.09 eV (2%). Heaped less flat moved by at most 0.11 eV (10% of its mean size), but for one case whose new search missed the lowest heap, by 2.0 eV.", "doubts": ["Some of these results are doubtful; see the notes after them."], "energies_eV": {"heaped less flat, for the whole cluster (positive if flat is lower)": {"r²SCAN+rVV10": 0.49, "PBEsol": -0.19, "HSE06+D3(BJ)": 0.26}, "binding per atom, against lone adatoms": {"r²SCAN+rVV10": -0.17, "PBEsol": 0.04, "rev-vdW-DF2": 0.08, "HSE06+D3(BJ)": -0.21}, "binding of the last atom, against a lone adatom": {"r²SCAN+rVV10": -0.34, "PBEsol": 0.07, "rev-vdW-DF2": 0.15, "HSE06+D3(BJ)": -0.43}, "energy per atom over the bulk metal": {"r²SCAN+rVV10": 2.47, "PBEsol": 2.72, "rev-vdW-DF2": 2.65}, "binding per atom, against free atoms": {"r²SCAN+rVV10": 3.32, "PBEsol": 3.96, "rev-vdW-DF2": 3.46, "HSE06+D3(BJ)": 2.54}}, "agreement_on_the_sign": {"heaped less flat, for the whole cluster (positive if flat is lower)": "the methods disagree", "binding per atom, against lone adatoms": "the methods disagree"}, "changes_of_form": ["In rev-vdW-DF2 the heaped cluster became flat."], "structures_in_r²SCAN+rVV10": {"surface_cell_ang": [[10.42, 0.0], [-0.04, 10.42]], "flat": {"shape": "a line", "raised_atoms": 0, "distances_between_neighbours_ang": [2.54], "each_atom's_nearest_in_the_slab_ang": ["O 2.01, O 2.06", "O 2.23, O 2.24, W 2.52"], "heights_over_the_clean_slab's_highest_atom_but_H_ang": [-0.08, -0.12], "largest_move_of_a_slab_atom_but_H_ang": 0.61, "bader_charge_e": 1.06, "atoms'_Hirshfeld_moments_muB": [1.3, 1.6], "moment_of_the_cell_muB": 3.2, "work_function_eV": 5.55, "binding_within_the_cluster_lifted_off_and_frozen_eV": 2.1, "binding_of_that_frozen_cluster_to_the_slab_eV": 4.53, "distance_to_its_periodic_image_ang": 7.9, "atoms_from_its_middle_ang": ["Rh 1.26 -0.14 0.02", "Rh -1.26 0.14 -0.02"], "nearest_slab_atoms_ang": ["O 1.52 1.83 -0.30", "O 1.22 -2.19 -0.15", "O -1.98 1.46 -1.67", "O -2.23 -1.12 -1.60", "O 2.82 -0.98 -1.68", "W -0.79 0.02 -2.50", "O 0.24 -1.48 -2.55", "O 0.54 1.24 -2.64", "W 1.67 -2.65 -1.80"]}, "heaped": {"shape": "a line", "raised_atoms": 1, "distances_between_neighbours_ang": [2.44], "each_atom's_nearest_in_the_slab_ang": ["O 2.05, O 2.06, O 2.06", "O 1.95"], "heights_over_the_clean_slab's_highest_atom_but_H_ang": [-0.77, 1.17], "largest_move_of_a_slab_atom_but_H_ang": 0.47, "bader_charge_e": 0.95, "atoms'_Hirshfeld_moments_muB": [0.0, 1.0], "moment_of_the_cell_muB": 1.1, "work_function_eV": 5.17, "binding_within_the_cluster_lifted_off_and_frozen_eV": 2.24, "binding_of_that_frozen_cluster_to_the_slab_eV": 3.91, "distance_to_its_periodic_image_ang": 9.4, "atoms_from_its_middle_ang": ["Rh 0.63 0.40 -0.97", "Rh -0.63 -0.40 0.97"], "nearest_slab_atoms_ang": ["O -2.09 -0.71 -0.27", "O -1.07 1.01 -1.95", "O 2.40 -0.38 -0.28", "O 1.45 0.77 -2.82", "W 2.81 -0.34 -2.03", "W 0.17 2.36 -2.64", "O 1.70 -1.91 -2.50", "O -0.91 -1.67 -2.53", "W -2.32 -0.50 -2.02"]}}, "states_in_HSE06+D3(BJ)": {"flat": {"moment_of_the_cell_muB": 3.2, "work_function_eV": 5.69}, "heaped": {"moment_of_the_cell_muB": 0.9, "work_function_eV": 5.25}, "clean slab": {"band_edges_from_the_vacuum_on_a_2x2_mesh_through_Gamma_eV": [-9.0, -6.79]}, "D3's_part_of_heaped_less_flat_which_can_jump_with_coordination_eV": 0.1}, "lone_adatom": {"binding_against_the_free_atom_eV": {"r²SCAN+rVV10": 3.49, "PBEsol": 3.92, "rev-vdW-DF2": 3.38, "HSE06+D3(BJ)": 2.76}, "in_r²SCAN+rVV10": {"each_atom's_nearest_in_the_slab_ang": ["O 2.09, O 2.23, O 2.28, O 2.37"], "heights_over_the_clean_slab's_highest_atom_but_H_ang": [-0.2], "largest_move_of_a_slab_atom_but_H_ang": 0.57, "bader_charge_e": 0.81, "atoms'_Hirshfeld_moments_muB": [1.7], "moment_of_the_cell_muB": 1.8, "work_function_eV": 5.88}}, "free_atom's_unpaired_electrons": {"r²SCAN+rVV10": 3.0, "PBEsol": 3.0, "rev-vdW-DF2": 3.0, "HSE06+D3(BJ)": 3.0}, "bulk_metal_cohesive_energy_eV": {"r²SCAN+rVV10": 5.79, "PBEsol": 6.67, "rev-vdW-DF2": 6.11}, "clean_slab_in_r²SCAN+rVV10": {"band_edges_from_the_vacuum_on_a_2x2_mesh_through_Gamma_eV": [-8.25, -6.91]}, "notes_on_the_results": {"doubts": ["An atom of the heaped cluster lies 0.8 Å below the slab's highest atom but H, and so in the surface or a hollow of it.", "The program questioned the state or energy of the lone adatom in HSE06+D3(BJ) (dispersion_reference_change), the flat cluster in HSE06+D3(BJ) (dispersion_reference_change, excitonic_instability), the heaped cluster in HSE06+D3(BJ) (dispersion_reference_change) and the clean slab in HSE06+D3(BJ) (dispersion_reference_change)."]}, "run_times": ["relaxations with a learned potential, and not DFT, 6 runs (129 to 130 atoms): 1 to 28 s each on one shared H100.", "search for a cluster's structures on the learned potential PET-MAD-S v1.6.0, 2 runs (129 to 130 atoms): 756 to 821 s each on 8 vCPUs (AMD EPYC, Intel Xeon).", "search for a cluster's structures on the learned potential PET-OMat-S v1.0.0, 2 runs (129 to 130 atoms): 576 to 1,110 s each on 8 vCPUs (AMD EPYC, Intel Xeon).", "r²SCAN+rVV10 points of a first look at a cluster, in the DFT code, 15 runs (129 to 130 atoms): 278 to 1,684 s each on 8 vCPUs (AMD EPYC, AMD EPYC 9755, Intel Xeon).", "r²SCAN+rVV10 points of a first look at a cluster (first steps chosen on PET-MAD-S v1.6.0, corrected to them), in the DFT code, 7 runs (129 to 130 atoms): 362 to 1,190 s each on 8 vCPUs (AMD EPYC, AMD EPYC 9755, Intel Xeon).", "r²SCAN+rVV10 points of a first look at a cluster (first steps chosen on PET-OMat-S v1.0.0, corrected to them), in the DFT code, 7 runs (129 to 130 atoms): 437 to 1,246 s each on 8 vCPUs (AMD EPYC 9755, Intel Xeon).", "r²SCAN+rVV10 points that relax a cluster, in the DFT code, 7 runs (129 to 130 atoms): 364 to 1,785 s each on 8 vCPUs (AMD EPYC, AMD EPYC 9755, Intel Xeon).", "r²SCAN+rVV10 points that relax a cluster (first steps chosen on PET-MAD-S v1.6.0, corrected to them), in the DFT code, 3 runs (130 atoms): 335 to 3,263 s each on 8 vCPUs (AMD EPYC, Intel Xeon).", "r²SCAN+rVV10 points that relax a cluster (first steps chosen on PET-OMat-S v1.0.0, corrected to them), in the DFT code, 3 runs (129 to 130 atoms): 760 to 3,124 s each on 8 vCPUs (AMD EPYC 9755, Intel Xeon).", "r²SCAN+rVV10 points that relax a cluster, with the search for lower states, in the DFT code, 6 runs (129 to 130 atoms): 815 to 3,797 s each on 16 vCPUs (AMD EPYC, Intel Xeon 6975P-C).", "search for a cluster's structures at the lone adatom's depth, on the learned potential PET-MAD-S v1.6.0 (130 atoms): 213 s on 16 vCPUs (AMD EPYC).", "search for a cluster's structures at the lone adatom's depth, on the learned potential PET-OMat-S v1.0.0 (130 atoms): 252 s on 16 vCPUs (AMD EPYC).", "PBEsol points that relax a cluster, with the search for lower states, in the DFT code, 3 runs (129 to 130 atoms): 904 to 1,542 s each on 16 vCPUs (Intel Xeon).", "rev-vdW-DF2 points that relax a cluster, with the search for lower states, in the DFT code, 3 runs (129 to 130 atoms): 645 to 897 s each on 16 vCPUs (AMD EPYC).", "HSE06+D3(BJ) single point of a cluster on its slab, with the search for lower states, in the DFT code, 3 runs (129 to 130 atoms): 105 to 180 s each on one H100.", "r²SCAN+rVV10 single points of a cluster lifted off its slab, with the search for lower states, in the DFT code, 2 runs (2 atoms): 888 to 1,390 s each on 8 vCPUs (Intel Xeon).", "r²SCAN+rVV10 relaxation of a clean slab (128 atoms): 417 s on 16 vCPUs (AMD EPYC).", "test of whether clusters break a slab's bonds, on the learned potential PET-MAD-S v1.6.0 (132 atoms): 319 s on 4 vCPUs (Intel Xeon).", "test of whether clusters break a slab's bonds, on the learned potential PET-OMat-S v1.0.0 (132 atoms): 361 s on 4 vCPUs (Intel Xeon).", "drawing of a cluster's random starts, 14 runs (129 to 134 atoms): 3 to 4 s each on 4 vCPUs (AMD EPYC, Intel Xeon).", "PBEsol relaxation of a clean slab, 2 runs (128 atoms): 97 to 376 s each on 16 vCPUs (AMD EPYC).", "rev-vdW-DF2 relaxation of a clean slab, 2 runs (128 atoms): 125 to 245 s each on 16 vCPUs (AMD EPYC, Intel Xeon 6975P-C).", "r²SCAN+rVV10 single point of a clean slab, with the search for lower states, in the DFT code (128 atoms): 325 s on 16 vCPUs (Intel Xeon).", "r²SCAN+rVV10 states of a free atom in the DFT code (1 atoms): 56 s on 8 vCPUs (AMD EPYC).", "r²SCAN+rVV10 relaxation of a bulk metal in the DFT code (1 atoms): 12 s on 8 vCPUs (AMD EPYC).", "r²SCAN+rVV10 single point of a clean slab, for its band edges, in the DFT code (128 atoms): 28 s on 32 vCPUs (Intel Xeon).", "PBEsol single point of a clean slab, with the search for lower states, in the DFT code (128 atoms): 349 s on 16 vCPUs (Intel Xeon).", "PBEsol states of a free atom in the DFT code (1 atoms): 18 s on 8 vCPUs (AMD EPYC).", "PBEsol relaxation of a bulk metal in the DFT code (1 atoms): 8 s on 8 vCPUs (AMD EPYC).", "rev-vdW-DF2 single point of a clean slab, with the search for lower states, in the DFT code (128 atoms): 289 s on 16 vCPUs (AMD EPYC 9755).", "rev-vdW-DF2 states of a free atom in the DFT code (1 atoms): 38 s on 8 vCPUs (AMD EPYC).", "rev-vdW-DF2 relaxation of a bulk metal in the DFT code (1 atoms): 8 s on 8 vCPUs (AMD EPYC).", "HSE06+D3(BJ) single point of a clean slab, with the search for lower states, in the DFT code (128 atoms): 2,137 s on 32 vCPUs (Intel Xeon).", "HSE06+D3(BJ) states of a free atom in the DFT code (1 atoms): 57 s on 8 vCPUs (AMD EPYC).", "HSE06+D3(BJ) single point of a clean slab, for its band edges, in the DFT code (128 atoms): 59 s on 32 vCPUs (AMD EPYC)."]}